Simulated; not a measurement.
{"formula": "ScZr3Ti2", "space_group": "P-62m", "property": "electric field gradients and quadrupole couplings", "method": {"name": "r²SCAN", "program": "dft", "known_error": "In our tests on 74 crystals, none a known magnet or with a U, 83 quadrupole couplings lay typically 10% from the measured ones, but small ones can be far off, and in four salts with nearly degenerate d orbitals Fe's Mössbauer splittings were mostly 1.6 to 3 times too large."}, "notes": ["The gradients are for atoms at rest. Vzz is the tensor's principal value of largest size. A coupling is the size of eQVzz/h, for the isotope's tabulated quadrupole moment Q (Stone, IAEA, INDC(NDS)-0833, 2021).", "The gradients are those of the magnetic state, whose order, uneven filling of the orbitals or slight distortion can give a site a gradient or an asymmetry that the structure's symmetry forbids. Where it makes a site's atoms differ, the largest is given. An NQR line leaves out the hyperfine field of that order, which would split it.", "The remaining notes are on the crystal's structure and ground state.", "r²SCAN can give a metal moments that are too large, or that the real one lacks, and can choose the wrong order."], "caution": "Some of these results are doubtful; see the notes after them.", "values": {"sites": {"Sc": {"Vzz_1e21_V_per_m2": 2.97, "asymmetry": 0.0, "Vzz_axis": "along c", "isotope": "45Sc", "quadrupole_coupling_size_MHz": 15.8, "highest_NQR_line_MHz": 3.38}, "Zr": {"Vzz_1e21_V_per_m2": 3.78, "asymmetry": 0.47, "isotope": "91Zr", "quadrupole_coupling_size_MHz": 16.1, "highest_NQR_line_MHz": 4.64}, "Ti": {"Vzz_1e21_V_per_m2": 0.6, "asymmetry": 0.0, "isotope": "49Ti", "quadrupole_coupling_size_MHz": 3.56, "highest_NQR_line_MHz": 0.762}}}, "structure": {"cell": {"a": 5.504, "c": 4.983}, "sites": [["Sc", "1a", 0, 0, 0], ["Zr", "3g", 0.3502, 0, 0.5], ["Ti", "2c", "1/3", "2/3", 0]], "relaxed_in": "r²SCAN", "starting_structure": "a calculated one from the Open Quantum Materials Database"}, "ground_state": {"method": "r²SCAN", "program": "dft", "energy_above_hull_meV_per_atom": 68, "magnetic_order": "antiferromagnetic"}, "notes_on_the_results": {"notes": ["At Zr and Ti, a coarser mesh of k-points may change the gradient by up to a quarter, or by 0.04 × 10²¹ V/m² where it is small."]}, "run_times": {"this_property": ["r²SCAN single point with electric field gradients, 2 runs (6 atoms, spin-polarised): 62 s (1,872 k-points) and 1.7 min (3,825 k-points) on 16 vCPUs (Intel Xeon)."]}}